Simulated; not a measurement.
{"formula": "Cu3Ag", "space_group": "Pm-3m", "property": "surface energy and work function", "of": {"face": "(1 0 0)", "terminations": ["CuAg, with 2 Cu at 1.86 Å beneath it as cut", "2 Cu, with CuAg at 1.86 Å beneath it as cut"]}, "method": {"name": "r²SCAN on a slab", "program": "dft", "known_error": "In our r²SCAN tests, work functions were 0.2 eV too low on average and up to 0.7 (37 faces of 16 crystals), and five elements' mean surface energies within 21% of measurement; compounds' are untested."}, "notes": ["The surface stress is rough: in our test on one face of a metal, it went from 0.8 to 1.9 N/m with the mesh and the thickness.", "The cut breaks 28.8 Cu–Ag (2.64 Å) and 28.8 Cu–Cu (2.64 Å) bonds per nm², for the two new faces together.", "The slab's two sides differ, so its energy and stress are their means, and any pair of numbers is in the order of the terminations.", "The slab is bare and stoichiometric. A learned potential (PET-OMat) chose its cut and starting positions, from which r²SCAN relaxed it, with its middle held. A reconstruction may have been missed, and no other thickness was tried."], "caution": "The crystal's structure or ground state is in some doubt; see the notes after the results.", "structure": {"cell": {"a": 3.727}, "sites": [["Cu", "3c", 0, 0.5, 0.5], ["Ag", "1a", 0, 0, 0]], "relaxed_in": "r²SCAN", "starting_structure": "an ordered model of a disordered alloy, made by putting other elements into a structure from the Materials Project or the Crystallography Open Database and relaxing it with the learned potential PET-OMat", "slab": {"atoms": 16, "thickness_A": 14.9, "surface_cell": {"a": 3.73, "b": 3.73, "gamma": 90.0}}}, "values": {"mean_surface_energy_J_per_m2": 1.42, "work_function_eV": [4.38, 4.49], "mean_tensile_surface_stress_averaged_over_directions_N_per_m": 1.5, "outer_atoms_move_out_from_slab_middle_A": [{"Cu": -0.23, "Ag": 0.07}, {"Cu": -0.05}]}, "ground_state": {"method": "r²SCAN", "program": "dft", "energy_above_hull_meV_per_atom": 101, "magnetic_order": "none"}, "notes_on_the_results": {"notes": ["The remaining notes are on the crystal's structure and ground state.", "Another structure of this formula, one from OQMD in space group P4/nmm, lies 43 meV per atom below the crystal."]}, "run_times": {"this_property": ["The learned potential PET-OMat, first guess at the structure, which DFT may not use (4 atoms): 8 s on 4 vCPUs (Intel Xeon).", "The learned potential PET-OMat, screening and relaxations of candidate slabs, 3 runs (at most 112 atoms): from 19 s (1 face) to 69 s (8 faces) on 16 vCPUs (AMD EPYC), summing to 2.1 min.", "r²SCAN relaxation in a fixed cell, 4 runs (cell with vacuum): from 14 s (16 atoms, 100 k-points, 5 steps) to 51 s (48 atoms, 35 k-points, 4 steps) on 16 vCPUs (AMD EPYC), summing to 1.9 min.", "r²SCAN single point, 3 runs (cell with vacuum): from 15 s (28 atoms, 121 k-points) to 90 s (48 atoms, 88 k-points) on 16 vCPUs (AMD EPYC), summing to 2.4 min.", "r²SCAN single point, 5 runs: from 12 s (4 atoms, 4,050 k-points) to 59 s (8 atoms, 2,200 k-points) on 4 vCPUs (AMD EPYC), summing to 2.9 min.", "Together these used 1.9 vCPU-hours.", "These runs were for 4 cuts of its faces together."]}}